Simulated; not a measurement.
{"material": "amorphous SiO₂/largely crystalline HfO₂ with an oxide layer of 50% Sc and 50% Zr", "family": "dipole layers between amorphous silica and largely crystalline hafnia", "design": {"dopant": "Sc", "codopant": "Zr", "share": 50}, "added_cations_1e14_per_cm2": {"Sc": 3.63, "Zr": 3.63}, "method": "Learned potentials made this structure. NEP89 quenched the two films, and PET-MAD relaxed them, and then, with every mass set to 25 u, melted the middle of the stack at 5000 K, held it at 3200 K for 4.5 ps, cooled it to 1400 K in 9 ps and then to 100 K, and relaxed it. r²SCAN at 500 eV (PAW, Γ point, dipole correction) then relaxed it for up to 12 steps, towards 0.12 eV/Å. Atoms tagged 0 stayed where the potentials put them, and those tagged 2 moved as one body. The undoped stacks' and crystalline oxides' values were calculated beforehand in the DFT code, with the same PAW files. A threshold shift is the vacuum step of a blank, which is the same stack with a layer of HfO₂, less this stack's.", "check_against_measurements": "This method missed its check: for six elements, differences between mean shifts were 0.32 V off, where 0.25 was allowed and predicting no change gives 0.44. That supports a large change's direction, and not its size. The other quantities are unchecked. Measured with Sc alone, in other stacks: −0.05 V for a whole film of its oxide, with fixed charge taken out (Adachi et al., ECS Transactions 11(4), 157, 2007). No measured shift was compared for Zr.", "limits": "There is no silicon channel, gate metal or fixed charge, and the layer was put at the interface by hand. The potentials have no explicit long-range electrostatics. PET-MAD's energies favour large dipoles more than r²SCAN's do, so it probably exaggerates differences between layers. The slab's free faces can set its gap. The melt's height is fixed by an assumed volume for each oxide, which the added thickness mostly repeats.", "note": "This is one small glass. Its step scatters from glass to glass by 0.6 to 1.2 V, depending on the layer, so only the mean of many is a prediction. A state's shares are as the DFT code divides it among the atoms, and another division would give other shares.", "zero_of_the_shifts": "The blank only adds HfO₂ to HfO₂, which should shift nothing, yet its vacuum step lies 0.26 ± 0.05 V from that of the stack with no layer, for an unknown cause. So the zero of these shifts is unsure by about that much, and those from the blank were mostly more negative than the measured ones. This layer's mean shift is negative from the blank and positive from the stack with no layer, so the calculation doesn't show which way it moves a threshold.", "threshold_shift_of_all_cells_V": {"mean": -0.01, "standard_error": 0.059, "cells": 127, "mean_from_the_stack_with_no_layer": 0.251}, "r2SCAN": {"vacuum_step_hafnia_less_silica_eV": -2.072, "slab_gap_eV": 3.812, "highest_filled_state_shares": {"O": 0.94, "Si": 0.03, "Hf": 0.0, "Sc": 0.02, "Zr": 0.0}, "lowest_empty_state_shares": {"O": 0.4, "Si": 0.0, "Hf": 0.6, "Sc": 0.0, "Zr": 0.0}, "threshold_shift_V": 1.106, "largest_force_left_eV_per_angstrom": 0.066, "dopants": {"Sc": {"effective_coordination_number": 3.94, "oxygen_bond_angstrom": 2.017, "share_of_its_oxygens_on_Si": 0.64, "share_of_its_oxygens_on_Hf": 0.21}, "Zr": {"effective_coordination_number": 5.18, "oxygen_bond_angstrom": 2.083, "share_of_its_oxygens_on_Si": 0.33, "share_of_its_oxygens_on_Hf": 0.62}}, "Si_O_Si_bridges": 40, "oxygens_on_one_Si": 16, "O_O_bonds": 0}, "HSE06_on_that_structure": {"vacuum_step_hafnia_less_silica_eV": -2.267, "slab_gap_eV": 4.853}, "structure_from_the_learned_potentials": {"cell_angstrom": [10.5, 10.5, 29.0], "elements": "O Si Si Si O O O Si O O O O O O O Si O O Si Si O O Si O O Si O O Si O Si O Si O Si O O O Si O O O O O Si Si O O O Si O O O O Si O O Si O O O O O Si O Si O Si Si Si O O O O Hf O O O Hf Hf O Hf O Hf Hf O O Hf O O O O Hf O O O O Hf Hf O O O Hf O O Hf O O O O Hf O Hf Hf O O Hf Hf Hf O O O O O O O O O Hf O O Hf Hf Hf Hf O O O O Hf O O O O O O Sc O Sc O O O O O O Sc O O O Zr Zr Zr Sc O O Zr", "tags": "0001010110010101001110110111000101111000000100001001010101111010110001011212121111122222121211121222222211212221121212112122121111212212112221111111111111111111111111", "positions_angstrom": [[7.743, 0.365, 5.58], [9.655, 6.299, 8.199], [7.18, 1.645, 6.455], [8.353, 5.828, 10.856], [1.966, 5.513, 5.782], [2.337, 3.517, 9.601], [10.245, 7.582, 7.414], [2.543, 9.098, 10.334], [1.333, 1.952, 11.237], [6.762, 8.245, 5.385], [7.498, 1.3, 8.033], [3.994, 9.768, 10.716], [8.402, 5.485, 7.548], [6.727, 0.004, 12.537], [0.429, 5.288, 8.12], [1.601, 0.735, 12.214], [3.124, 0.401, 6.806], [3.268, 7.054, 7.544], [4.136, 1.769, 13.803], [7.82, 6.544, 15.028], [6.872, 6.387, 10.741], [9.973, 4.476, 5.828], [5.33, 6.415, 11.176], [5.208, 7.738, 12.117], [5.882, 6.712, 7.373], [9.372, 7.872, 12.85], [8.97, 9.244, 12.012], [7.338, 10.037, 10.095], [1.796, 0.036, 7.676], [5.55, 1.588, 6.256], [4.544, 6.226, 8.131], [1.488, 9.945, 11.264], [3.195, 3.532, 8.223], [9.234, 6.559, 9.703], [9.262, 3.002, 11.196], [8.196, 4.211, 10.868], [8.335, 7.796, 14.112], [1.057, 1.199, 8.571], [6.973, 10.341, 8.582], [4.412, 6.795, 5.246], [4.245, 4.676, 7.748], [9.366, 8.758, 5.394], [4.045, 2.17, 8.331], [3.264, 2.816, 14.653], [7.913, 9.271, 5.974], [8.308, 4.665, 6.151], [7.144, 5.593, 5.347], [2.264, 9.379, 8.722], [4.845, 5.198, 12.128], [2.872, 6.86, 5.966], [5.365, 10.351, 8.224], [4.587, 6.423, 9.726], [7.734, 9.245, 7.623], [8.619, 1.468, 11.399], [6.051, 6.814, 5.761], [10.125, 3.002, 9.806], [7.751, 3.126, 6.125], [8.014, 10.456, 11.501], [0.59, 0.616, 13.44], [4.457, 7.647, 16.469], [3.212, 1.029, 12.66], [1.903, 3.441, 7.211], [9.085, 6.421, 12.164], [0.908, 4.65, 6.688], [0.394, 7.875, 13.312], [8.144, 9.122, 16.504], [0.64, 10.018, 6.705], [0.274, 8.526, 6.214], [4.538, 0.976, 7.374], [1.124, 2.402, 9.708], [1.712, 7.989, 5.576], [7.86, 10.283, 15.444], [1.847, 6.169, 18.251], [2.202, 5.883, 21.933], [7.962, 2.312, 19.719], [10.175, 2.388, 21.726], [9.767, 9.048, 16.552], [2.203, 9.383, 21.936], [2.675, 2.292, 19.619], [3.004, 5.805, 19.924], [6.762, 4.164, 20.105], [8.107, 5.694, 19.457], [7.434, 7.604, 16.346], [3.668, 9.382, 23.333], [6.333, 0.639, 22.231], [7.448, 2.39, 21.934], [4.92, 5.888, 21.749], [6.333, 7.637, 22.232], [1.266, 2.492, 18.219], [4.963, 0.636, 23.706], [1.847, 0.436, 15.883], [7.778, 4.139, 23.75], [0.534, 7.89, 17.735], [3.874, 2.362, 17.761], [9.157, 0.803, 19.391], [7.445, 9.389, 21.936], [5.477, 2.712, 13.562], [3.668, 2.382, 23.333], [8.925, 2.387, 23.314], [10.217, 7.638, 23.681], [7.777, 0.64, 23.749], [10.174, 5.886, 21.726], [3.667, 5.882, 23.331], [4.92, 9.388, 21.75], [9.751, 6.158, 18.215], [8.434, 9.532, 19.846], [2.52, 7.632, 23.749], [6.729, 0.554, 20.14], [2.52, 4.132, 23.749], [4.964, 7.634, 23.706], [1.088, 0.632, 22.214], [3.965, 3.955, 19.735], [3.072, 6.054, 16.39], [1.088, 4.132, 22.211], [1.628, 0.575, 20.189], [2.52, 0.632, 23.754], [5.315, 4.069, 18.213], [8.925, 5.886, 23.314], [2.203, 2.383, 16.362], [1.474, 4.292, 20.062], [10.218, 4.134, 23.682], [7.236, 7.557, 19.878], [10.216, 0.637, 23.682], [4.964, 4.136, 23.707], [4.475, 6.144, 18.603], [4.921, 2.389, 21.75], [4.036, 0.778, 19.74], [4.628, 10.346, 16.777], [2.952, 9.493, 19.817], [2.132, 9.157, 18.032], [2.203, 2.381, 21.935], [5.822, 7.567, 17.969], [1.088, 7.633, 22.211], [8.924, 9.387, 23.314], [5.438, 0.544, 18.387], [7.447, 5.888, 21.934], [1.792, 7.629, 15.996], [9.187, 3.837, 19.12], [7.778, 7.637, 23.748], [6.333, 4.138, 22.232], [10.173, 9.387, 21.726], [2.272, 7.643, 20.319], [9.976, 8.552, 19.252], [4.849, 8.965, 19.027], [3.289, 8.884, 13.854], [4.653, 4.649, 16.347], [10.187, 0.691, 15.13], [6.577, 2.338, 18.178], [6.895, 1.094, 14.258], [3.195, 5.868, 14.337], [9.976, 3.493, 12.544], [2.455, 7.649, 11.064], [7.348, 9.483, 17.941], [0.263, 2.519, 15.651], [1.724, 4.439, 16.519], [2.231, 7.373, 13.038], [6.838, 5.61, 17.978], [4.883, 0.422, 14.335], [8.914, 5.402, 15.271], [4.884, 4.733, 14.074], [0.491, 4.47, 18.228], [3.133, 9.332, 15.946], [9.63, 3.698, 14.432], [6.459, 5.843, 14.499], [8.534, 2.07, 14.497], [4.731, 9.577, 12.514]]}, "structure_after_r2SCAN": {"cell_angstrom": [10.5, 10.5, 29.0], "elements": "O Si Si Si O O O Si O O O O O O O Si O O Si Si O O Si O O Si O O Si O Si O Si O Si O O O Si O O O O O Si Si O O O Si O O O O Si O O Si O O O O O Si O Si O Si Si Si O O O O Hf O O O Hf Hf O Hf O Hf Hf O O Hf O O O O Hf O O O O Hf Hf O O O Hf O O Hf O O O O Hf O Hf Hf O O Hf Hf Hf O O O O O O O O O Hf O O Hf Hf Hf Hf O O O O Hf O O O O O O Sc O Sc O O O O O O Sc O O O Zr Zr Zr Sc O O Zr", "tags": "0001010110010101001110110111000101111000000100001001010101111010110001011212121111122222121211121222222211212221121212112122121111212212112221111111111111111111111111", "positions_angstrom": [[7.743, 0.365, 5.58], [9.655, 6.299, 8.199], [7.18, 1.645, 6.455], [8.319, 5.877, 10.841], [1.966, 5.513, 5.782], [2.331, 3.52, 9.6], [10.245, 7.582, 7.414], [2.541, 9.156, 10.329], [1.227, 1.973, 11.201], [6.762, 8.245, 5.385], [7.498, 1.3, 8.033], [3.964, 9.885, 10.712], [8.402, 5.485, 7.548], [6.707, 0.122, 12.512], [0.429, 5.288, 8.12], [1.521, 0.783, 12.196], [3.124, 0.401, 6.806], [3.268, 7.054, 7.544], [4.055, 1.923, 13.746], [7.712, 6.726, 15.005], [6.845, 6.446, 10.693], [9.973, 4.476, 5.828], [5.31, 6.526, 11.15], [5.226, 7.872, 12.066], [5.882, 6.712, 7.373], [9.308, 7.952, 12.822], [8.953, 9.324, 11.978], [7.324, 10.072, 10.098], [1.796, 0.036, 7.676], [5.55, 1.588, 6.256], [4.544, 6.226, 8.131], [1.473, 9.962, 11.283], [3.195, 3.532, 8.223], [9.247, 6.573, 9.708], [9.263, 3.072, 11.156], [8.165, 4.26, 10.849], [8.257, 7.95, 14.071], [1.057, 1.199, 8.571], [6.973, 10.341, 8.582], [4.412, 6.795, 5.246], [4.245, 4.676, 7.748], [9.366, 8.758, 5.394], [4.045, 2.17, 8.331], [3.204, 2.989, 14.605], [7.913, 9.271, 5.974], [8.308, 4.665, 6.151], [7.144, 5.593, 5.347], [2.264, 9.379, 8.722], [4.791, 5.339, 12.121], [2.872, 6.86, 5.966], [5.365, 10.351, 8.224], [4.563, 6.48, 9.712], [7.734, 9.245, 7.623], [8.614, 1.542, 11.379], [6.051, 6.814, 5.761], [10.098, 3.059, 9.745], [7.751, 3.126, 6.125], [7.997, 10.537, 11.485], [0.485, 0.671, 13.401], [4.302, 7.831, 16.44], [3.111, 1.142, 12.658], [1.903, 3.441, 7.211], [8.985, 6.486, 12.18], [0.908, 4.65, 6.688], [0.33, 7.913, 13.274], [8.046, 9.342, 16.435], [0.64, 10.018, 6.705], [0.274, 8.526, 6.214], [4.538, 0.976, 7.374], [1.092, 2.431, 9.67], [1.712, 7.989, 5.576], [7.821, 10.513, 15.37], [1.761, 6.37, 18.162], [2.105, 6.133, 21.861], [7.825, 2.56, 19.635], [10.078, 2.638, 21.655], [9.663, 9.228, 16.5], [2.106, 9.633, 21.864], [2.547, 2.528, 19.537], [2.876, 6.048, 19.848], [6.64, 4.411, 20.035], [7.985, 5.94, 19.36], [7.304, 7.838, 16.279], [3.571, 9.632, 23.262], [6.236, 0.889, 22.16], [7.351, 2.64, 21.862], [4.823, 6.138, 21.677], [6.236, 7.887, 22.16], [1.141, 2.736, 18.137], [4.866, 0.886, 23.634], [1.752, 0.65, 15.832], [7.682, 4.389, 23.678], [0.436, 8.116, 17.698], [3.748, 2.583, 17.703], [9.018, 1.054, 19.315], [7.348, 9.638, 21.865], [5.387, 2.873, 13.476], [3.571, 2.632, 23.262], [8.828, 2.637, 23.242], [10.12, 7.887, 23.609], [7.68, 0.89, 23.677], [10.077, 6.136, 21.654], [3.57, 6.132, 23.259], [4.823, 9.638, 21.678], [9.655, 6.409, 18.181], [8.309, 9.776, 19.762], [2.423, 7.882, 23.678], [6.6, 0.812, 20.071], [2.423, 4.382, 23.677], [4.867, 7.884, 23.635], [0.992, 0.882, 22.142], [3.823, 4.194, 19.674], [2.911, 6.253, 16.28], [0.991, 4.382, 22.14], [1.505, 0.816, 20.115], [2.423, 0.882, 23.682], [5.193, 4.32, 18.167], [8.828, 6.136, 23.242], [2.073, 2.598, 16.283], [1.337, 4.531, 19.997], [10.122, 4.384, 23.61], [7.115, 7.799, 19.812], [10.119, 0.887, 23.61], [4.867, 4.386, 23.636], [4.42, 6.388, 18.636], [4.824, 2.639, 21.679], [3.908, 1.018, 19.677], [4.53, 10.528, 16.722], [2.831, 9.734, 19.745], [2.031, 9.394, 17.963], [2.106, 2.631, 21.864], [5.688, 7.815, 17.898], [0.991, 7.883, 22.14], [8.827, 9.636, 23.242], [5.302, 0.79, 18.316], [7.35, 6.138, 21.863], [1.671, 7.853, 15.935], [9.051, 4.078, 19.027], [7.681, 7.887, 23.676], [6.236, 4.388, 22.16], [10.076, 9.637, 21.655], [2.077, 7.885, 20.221], [9.858, 8.814, 19.186], [4.729, 9.214, 18.97], [3.242, 9.016, 13.81], [4.512, 4.877, 16.316], [10.058, 0.884, 15.062], [6.447, 2.586, 18.099], [6.826, 1.309, 14.157], [3.094, 6.025, 14.267], [9.987, 3.599, 12.489], [2.486, 7.699, 11.029], [7.247, 9.729, 17.859], [0.161, 2.704, 15.546], [1.556, 4.656, 16.408], [2.179, 7.482, 12.976], [6.734, 5.847, 17.882], [4.834, 0.601, 14.29], [8.815, 5.595, 15.276], [4.794, 4.882, 14.047], [0.362, 4.696, 18.147], [3.018, 9.536, 15.872], [9.553, 3.917, 14.351], [6.352, 6.02, 14.491], [8.429, 2.32, 14.409], [4.706, 9.694, 12.497]]}, "run_times": ["melt and quench of 2 cells with the learned potential PET-MAD, 64 runs (166 atoms): 2,042 to 5,586 s each on 4 vCPUs (AMD EPYC, Intel Xeon).", "r²SCAN relaxation, 128 runs (166 atoms): 121 to 901 s each on 16 vCPUs (AMD EPYC, Intel Xeon).", "HSE06 single point, 4 runs (166 atoms): 577 to 1,641 s each on 16 vCPUs (AMD EPYC, Intel Xeon)."]}